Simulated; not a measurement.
{"formula": "Ti2Ni2Ga", "space_group": "P4/mbm", "property": "orbital make-up of the electronic states", "method": {"name": "r²SCAN, with Löwdin's projections of the states", "program": "our DFT code", "known_error": "In our tests on 61 crystals, our DFT code and VASP agreed within 0.05 eV on a centre and 1 point on a share nine times in ten, but another choice of orbitals often changes a share by 10 to 60% of itself, and typically moves a centre by 0.1 eV, or by 0.3 for an early metal's d and 0.7 for a metal's p."}, "notes": ["Our DFT code projects the states on free atoms' orbitals, made orthogonal by Löwdin's method, and our own script averages over energy, so counts and shares are approximate.", "A shell's centre is the mean energy of the middle 80% of its filled states, over all its element's atoms, and its marks are the means around their 10% and 90% points. Its count includes its share of the bonds, so a formally empty shell has one too.", "Energies are from the Fermi level, and states are counted down to −12 eV, or −17 for Ti 3d, Ga 4s and Ga 4p. A shell may have gaps between its marks, so its centre is a mean and needn't be a level. Weight in a distant band can pull a mark far out, and the centre too.", "Densities of states are of both spins, and are converged to about 5%, except beside narrow peaks and in dips. Those at the Fermi level are averaged over about 0.1 eV, so beside a steep edge they take in its tail.", "The rest of the states lies in shells that aren't named, such as most elements' outer s, or in no orbital, as between the atoms. Most metals' empty p shells aren't projected on, so their neighbours' counts and shares take in part of that weight."], "structure": {"cell": {"a": 6.704, "c": 3.036}, "sites": [["Ti", "4g", 0.1708, 0.6708, 0], ["Ni", "4h", 0.3719, 0.8719, 0.5], ["Ga", "2b", 0, 0, 0.5]], "relaxed_in": "r²SCAN", "starting_structure": "a calculated one from the Open Quantum Materials Database"}, "values": {"filled_shells": {"Ti 3d": {"electrons_per_atom": 2.9, "centre_eV": -2.21, "lower_mark_eV": -4.4, "upper_mark_eV": -0.3}, "Ni 3d": {"electrons_per_atom": 8.8, "centre_eV": -2.56, "lower_mark_eV": -3.7, "upper_mark_eV": -1.3}, "Ga 4s": {"electrons_per_atom": 1.2, "centre_eV": -7.04, "lower_mark_eV": -8.9, "upper_mark_eV": -3.0}, "Ga 4p": {"electrons_per_atom": 2.6, "centre_eV": -3.19, "lower_mark_eV": -6.3, "upper_mark_eV": -0.7}}, "states_at_the_fermi_level_per_eV_per_atom": 0.52, "mean_states_per_eV_per_atom_in_ranges_from_the_fermi_level": {"−1.5 to 0 eV": 0.78, "−0.3 to 0 eV": 0.59, "0 to 0.3 eV": 0.54, "0 to 1.5 eV": 0.82}, "shares_at_the_fermi_level_percent": {"Ti 3d": 53, "Ni 3d": 23, "Ga 4p": 9, "Ga 4s": 1, "the rest": 13}, "states_at_the_fermi_level_per_eV_per_atom_of_its_element": {"Ti 3d": 0.69, "Ni 3d": 0.3, "Ga 4s": 0.016, "Ga 4p": 0.24}}, "ground_state": {"method": "r²SCAN", "program": "our DFT code", "energy_above_hull_meV_per_atom": 7, "magnetic_order": "none"}, "notes_on_the_results": {"notes": ["Within 1.5 eV of the Fermi level the density of states, per eV and atom and averaged over about 0.1 eV, is highest (1.47) at the upper end of that range. Within 1.5 eV of the Fermi level it is lowest (0.50) at +0.10 eV.", "The remaining notes are on the crystal's structure and ground state.", "The crystal lies 7 meV per atom above another structure of this formula, one built by analogy with a form of Ti₂Ni₂In, in space group P4_2/mnm."]}, "run_times": {"this_property": ["Our DFT code, r²SCAN single point with density of states (10 atoms, 432 k-points, 2,200-point k-mesh for the density of states): 23 s on 16 vCPUs (AMD EPYC)."]}}